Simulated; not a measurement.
{"formula": "CaAlPO", "space_group": "Pmc2_1", "property": "Raman spectrum", "method": {"name": "harmonic modes at Γ, from force constants, Born charges and Raman tensors by perturbation theory in r²SCAN, with Placzek's formula for a powder's areas at 532 nm and 300 K, off resonance", "program": "The DFT code, with our own scripts for the modes, their symmetries and their areas", "known_error": "In our tests on 40 insulators, half of 110 measured Raman lines were met within 1.4%, and nine in ten within 7%; the line of largest area was the one that is measured strongest in 8 of 10 crystals (whose spectra we took from memory), and no efficiency was set against a measured one."}, "notes": ["Strongest means of largest area. Widths aren't calculated, and a narrow line may stand taller.", "Only a few kinds of bond are examined in naming a mode's motion, so it may also stretch others.", "Stability away from Γ wasn't calculated.", "The remaining notes are on the crystal's structure and ground state.", "The gap in r²SCAN is typically 20 to 30% too narrow, by our tests."], "caution": "Some of these results are doubtful; see the notes after them.", "structure": {"cell": {"a": 3.979, "b": 6.786, "c": 5.634}, "sites": [["Ca", "2a", 0, 0.2122, 0], ["Al", "2b", 0.5, 0.3822, 0.4027], ["P", "2a", 0, 0.2164, 0.5012], ["O", "2b", 0.5, 0.3919, 0.0744]], "relaxed_in": "r²SCAN", "starting_structure": "a calculated one from the Open Quantum Materials Database"}, "values": {"lines_allowed_by_symmetry": 21, "strongest_line_cm-1": 384, "strongest_line_percent_of_area": 27, "strongest_line_efficiency_1e-9_per_cm_per_sr": 170, "total_efficiency_1e-9_per_cm_per_sr": 620, "lines": [{"frequency_cm-1": 114, "symmetry": "A1", "area_percent_of_strongest": 7, "kinetic_energy_and_motion": "Ca 43%, P 29%, Al 18%"}, {"frequency_cm-1": 138, "symmetry": "A2", "area_percent_of_strongest": "<1", "kinetic_energy_and_motion": "Ca 76%"}, {"frequency_cm-1": 143, "symmetry": "B2", "area_percent_of_strongest": "<1", "kinetic_energy_and_motion": "Ca 56%, P 38%"}, {"frequency_cm-1": 161, "symmetry": "A2", "area_percent_of_strongest": 6, "kinetic_energy_and_motion": "P 51%, Al 32%, Ca 16%"}, {"frequency_cm-1": 193, "symmetry": "B1", "area_percent_of_strongest": "<1", "kinetic_energy_and_motion": "Ca 59%, P 27%"}, {"frequency_cm-1": 212, "symmetry": "B2", "area_percent_of_strongest": 2, "kinetic_energy_and_motion": "Ca 61%, P 24%"}, {"frequency_cm-1": 220, "symmetry": "A1", "area_percent_of_strongest": 32, "kinetic_energy_and_motion": "Ca 62%, P 21%"}, {"frequency_cm-1": 259, "symmetry": "A1", "area_percent_of_strongest": 16, "kinetic_energy_and_motion": "Al 32%, Ca 32%, P 23%"}, {"frequency_cm-1": 301, "symmetry": "B2", "area_percent_of_strongest": 2, "kinetic_energy_and_motion": "P 50%, Ca 20%, Al 17%"}, {"frequency_cm-1": 324, "symmetry": "A1", "area_percent_of_strongest": 9, "kinetic_energy_and_motion": "P 62%, Ca 26%"}, {"frequency_cm-1": 330, "symmetry": "B2", "area_percent_of_strongest": 3, "kinetic_energy_and_motion": "P 30%, O 29%, Ca 26%"}, {"frequency_cm-1": 365, "symmetry": "A2", "area_percent_of_strongest": 6, "kinetic_energy_and_motion": "O 92%"}, {"frequency_cm-1": 378, "symmetry": "B1", "area_percent_of_strongest": 9, "kinetic_energy_and_motion": "O 80%"}, {"frequency_cm-1": 384, "symmetry": "A1", "area_percent_of_strongest": 100, "kinetic_energy_and_motion": "O 50%, P 30%, Al 18%"}, {"frequency_cm-1": 408, "symmetry": "B2", "area_percent_of_strongest": 46, "kinetic_energy_and_motion": "Al 51%, P 31%, O 17%"}, {"frequency_cm-1": 410, "symmetry": "A2", "area_percent_of_strongest": 9, "kinetic_energy_and_motion": "Al 61%, P 39%"}, {"frequency_cm-1": 417, "symmetry": "B1", "area_percent_of_strongest": 13, "kinetic_energy_and_motion": "Al 62%, P 32%"}, {"frequency_cm-1": 458, "symmetry": "A1", "area_percent_of_strongest": 87, "kinetic_energy_and_motion": "Al 59%, O 32%"}, {"frequency_cm-1": 536, "symmetry": "B2", "area_percent_of_strongest": 24, "kinetic_energy_and_motion": "Al 51%, O 49%; stretches Al–O"}, {"frequency_cm-1": 648, "symmetry": "A1", "area_percent_of_strongest": 2, "kinetic_energy_and_motion": "O 72%, Al 27%; stretches Al–O"}, {"frequency_cm-1": 674, "symmetry": "B2", "area_percent_of_strongest": 1, "kinetic_energy_and_motion": "O 73%, Al 27%; stretches Al–O"}], "optical_modes_by_where_symmetry_allows_them": {"Raman": "4A2", "Raman and infrared": "7A1 + 3B1 + 7B2"}, "mean_electronic_permittivity": 4.98}, "ground_state": {"method": "r²SCAN", "program": "dft", "energy_above_hull_meV_per_atom": 69, "magnetic_order": "none"}, "notes_on_the_results": {"notes": ["The line at 458 cm⁻¹ is 87% as strong as the strongest, so a small error could make them change places.", "In the vibration at 384 cm⁻¹, with the largest move of an atom taken as 0.1 Å, the first-order changes of length include +0.01 to +0.05 Å for Al–O (1.81 to 1.85 Å long, and changing most at 1.85), +0.05 Å for Al–P (2.35 Å long), −0.06 Å for Ca–O (2.37 Å long) and −0.04 to +0.02 Å for Ca–P (2.81 to 2.91 Å long, and changing most at 2.91).", "With a least direct gap of only 2.62 eV in r²SCAN, the Raman strengths are rough, and in our test a gap of 1.2 eV gave ZnO the wrong strongest line. They grow fast as a gap narrows, so any error in the gap shows in them, and a laser of 2.33 eV that is near the real gap, or above it, gives other strengths, by resonance.", "Polar modes are given at their transverse frequencies, with only the Raman area that is scattered within about 15 cm⁻¹ of those. Their longitudinal and oblique waves scatter at other frequencies, up to 725 cm⁻¹, and are left out of the lines, the total and the shares.", "The remaining notes are on the crystal's structure and ground state.", "In a separate calculation of its elastic constants at 0 K, a strain lowered the structure's energy, so it came out mechanically unstable. These values are for it undistorted."]}, "run_times": {"this_property": ["r²SCAN DFPT Γ-point phonons, permittivity and Born charges with their ground state (8 atoms, 90 k-points, 420-point k-mesh for the density and further k-points of its own for the field's response): 27 s on 16 vCPUs (Intel Xeon).", "r²SCAN DFPT Raman tensors and χ⁽²⁾ with their ground state (8 atoms, 96 k-points, 270-point k-mesh for the density and further k-points of its own for the field's response): 74 s on 16 vCPUs (Intel Xeon).", "Together these used 27 vCPU-minutes."]}}